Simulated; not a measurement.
{"formula": "Hg2Nb2O7", "space_group": "Fd-3m", "property": "electronic permittivity and Born charges", "method": {"name": "HSE06 perturbation theory, with the ions held, on the structure from r²SCAN", "program": "dft", "known_error": "In our tests of HSE06 on 19 crystals without moments, the electronic permittivity was typically 2% from the measured one, and at worst 35% too low."}, "notes": ["Those differ slightly, which adds to the error of any difference between the runs, and can by itself fail a check.", "The indices and the reflectance, at normal incidence, hold well below the gap and above the vibrations, and the polarisability is by Clausius and Mossotti's relation.", "Tensors have x along a and y in the plane of a and b, and a Born tensor is that of the atom at its site's listed position, with a row for each direction of the field. An element's sites are numbered in the structure's order.", "The values leave out spin–orbit coupling."], "caution": "Some of these results are doubtful; see the notes after them.", "structure": {"origin_choice": 2, "cell": {"a": 10.483}, "sites": [["Hg", "16c", 0, 0, 0], ["Nb", "16d", 0.5, 0.5, 0.5], ["O", "8a", 0.125, 0.125, 0.125], ["O", "48f", 0.4351, 0.125, 0.125]], "relaxed_in": "r²SCAN", "starting_structure": "a calculated one from the Materials Project"}, "values": {"electronic_permittivity": 6.02, "refractive_index": 2.45, "principal_refractive_indices": [2.454, 2.454, 2.454], "birefringence": 0.0, "reflectance_below_the_gap": 0.177, "electronic_polarisability_Å3_per_formula_unit": 21.5, "electronic_permittivity_tensor": [[6.02, 0, 0], [0, 6.02, 0], [0, 0, 6.02]], "born_charges_e": [{"site": "Hg", "mean": 2.8, "tensor": [[2.8, 0.16, 0.16], [0.16, 2.8, 0.16], [0.16, 0.16, 2.8]]}, {"site": "Nb", "mean": 8.58, "tensor": [[8.58, 0.43, 0.43], [0.43, 8.58, 0.43], [0.43, 0.43, 8.58]]}, {"site": "O1", "mean": -2.11}, {"site": "O2", "mean": -3.44, "tensor": [[-2.43, 0, 0], [0, -3.95, -2.37], [0, -2.37, -3.95]]}]}, "ground_state": {"method": "r²SCAN", "program": "dft", "energy_above_hull_meV_per_atom": 0, "magnetic_order": "none"}, "notes_on_the_results": {"notes": ["The field's k-mesh was a little too coarse. So HSE06's response is corrected by two thirds of the change that r²SCAN shows from that mesh to a converged one, since HSE06's electronic permittivity changed by about that share in our tests. Uncorrected, the mean electronic permittivity is 5.83.", "Where the gap without exact exchange is narrow or closed, as it is here, HSE06's electronic permittivity can be far off.", "The structure's stability wasn't tested in HSE06. In r²SCAN a vibration at Γ is imaginary, at 109i cm⁻¹.", "The remaining notes are on the crystal's structure and ground state.", "At its size, the gap in r²SCAN is typically 20 to 40% too narrow, by our tests, and can be under half the real one."]}, "run_times": {"this_property": ["HSE06 single point (22 atoms, 16 k-points): 11 s on 16 vCPUs (AMD EPYC).", "HSE06 DFPT permittivity and Born charges with their ground state (22 atoms, 16 k-points): 2.9 min on 16 vCPUs (AMD EPYC).", "r²SCAN DFPT permittivity and Born charges with their ground state (22 atoms, 16 k-points): 70 s on 4 vCPUs (AMD EPYC).", "r²SCAN DFPT permittivity and Born charges with their ground state (22 atoms, 4×4×4 k-mesh, further k-points of its own for the field's response): 25 s on 16 vCPUs (AMD EPYC).", "Together these used 61 vCPU-minutes."]}}